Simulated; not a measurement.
{"formula": "TiNiSn", "space_group": "F-43m", "property": "the elastic constants, and the bulk, shear and Young's moduli", "method": {"name": "small strains, starting from the crystal as relaxed in rVV10", "program": "VASP 6.6.1", "run_in": "rVV10", "as_run": ["VASP strained the relaxed crystal, in rVV10."], "in_general": "The cell is strained slightly along each independent direction, its atoms are relaxed, and the elastic constants are read from the stresses, in the ground state's own method and magnetic order. The moduli are Hill's means for a dense polycrystal at 0 K. They say how a perfect crystal gives at first, and nothing of when it yields or breaks. Our DFT code, VASP or ABINIT gives the forces and stresses, and our own scripts fit the constants to them. Outside our DFT code they also relax the atoms, and they correct VASP's stress for its cutoff."}, "notes": ["VASP strained the relaxed crystal, in rVV10."], "values": {"bulk_modulus_in_GPa": 123, "shear_modulus_in_GPa": 65, "Young's_modulus_in_GPa": 167}, "structure": {"cell": {"a": 5.977}, "sites": [["Ti", "4a", 0, 0, 0], ["Ni", "4c", 0.25, 0.25, 0.25], ["Sn", "4b", 0.5, 0.5, 0.5]], "relaxed_in": "rVV10", "starting_structure": "a calculated one from the Materials Project"}, "notes_on_the_results": {"notes": ["Elastic constants in GPa (atoms relaxed under strains of about 1%): C₁₁ = 213, C₁₂ = 78.2, C₄₄ = 63.9.", "A polycrystal, by Hill's mean: bulk modulus 123 GPa, shear modulus 65.3 GPa, Young's modulus 167 GPa, Poisson's ratio 0.27."]}, "run_times": {"this_calculation": ["The learned potential PET-OMat, finite-difference Hessian to precondition DFT's relaxation, 2 runs (3 atoms): 13 s each on 4 vCPUs (AMD EPYC).", "VASP, rVV10 relaxation in a fixed cell for the elastic constants, 2 runs (3 atoms, 18×18×18 k-mesh, 3 steps): 7.2 to 7.8 min each on 16 vCPUs (Intel Xeon).", "Together these used 4.0 vCPU-hours."]}}